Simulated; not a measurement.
{"formula": "ZnSiO3", "space_group": "R-3", "property": "relaxed structure and formation energy", "method": {"name": "r²SCAN", "program": "dft", "known_error": "On oxides and halides in our tests, it missed measured formation enthalpies by 0.07 eV per atom and volumes by 1% on average. Its competing phases and elements may have used any of our builds. Put on one zero, their energies agreed within 0.13 meV per atom in nine of ten, but about one magnetic run in fifty ended in another state."}, "notes": ["A learned potential took the relaxation's first steps, and DFT finished it. No distortion of lower symmetry was looked for, except any that an order of spins or orbitals brings, so the crystal may be unstable against one.", "The hull is built from a list of measured and predicted phases of these elements, in the same method. Most of those were relaxed by a learned potential and then loosely by DFT, which in a few left the potential's cell as it was.", "The formation energy is relative to hcp Zn, diamond Si and O₂ molecules.", "The gap in r²SCAN is typically 20 to 30% too narrow, by our tests."], "structure": {"cell": {"a": 4.748, "c": 13.774}, "sites": [["Zn", "6c", 0, 0, 0.132], ["Si", "6c", 0, 0, 0.3397], ["O", "18f", 0.0091, 0.3816, 0.9281]], "relaxed_in": "r²SCAN", "before_relaxation": {"source": "a calculated one from the Open Quantum Materials Database", "space_group": "R-3", "cell": {"a": 4.774, "c": 13.825}, "sites": [["Zn", "6c", 0, 0, 0.1314], ["Si", "6c", 0, 0, 0.3398], ["O", "18f", 0.0091, 0.3828, 0.9279]]}}, "values": {"formation_energy_eV_per_atom": -2.375, "energy_above_hull_meV_per_atom": 115, "cohesive_energy_eV_per_atom": 5.31, "band_gap_eV": 4.72, "gap_is_direct": false, "least_direct_gap_eV": 4.93, "density_g_per_cm3": 5.24, "volume_Å3_per_atom": 8.96, "magnetic_order": "none", "dimensions_of_bonding": 3, "is_polar": false, "nearest_neighbours_Å": {"Si–O": 1.77, "Zn–O": 1.97}, "neighbours": {"Zn": "6 O (3 at 1.97 and 3 at 2.30 Å) [ZnO₆ octahedron, uneven bonds, angles 66 to 104°]", "Si": "6 O (3 at 1.77 and 3 at 1.81 Å) [SiO₆ octahedron, angles 80 to 96°]", "O": "2 Si at 1.77 and 1.81 Å and 2 Zn at 1.97 and 2.30 Å"}, "shortest_distances_of_other_pairs_Å": {"Si–Si": 2.75, "Zn–Si": 2.86, "Zn–Zn": 2.9}, "lowest_mixture_of_other_formulas": [{"formula": "Zn2SiO4", "space_group": "R-3", "share_of_atoms": 0.7, "formation_energy_eV_per_atom": -2.263, "structure_is_from": "the Materials Project"}, {"formula": "SiO2", "space_group": "P3_221", "share_of_atoms": 0.3, "formation_energy_eV_per_atom": -3.021, "structure_is_from": "the Materials Project"}], "energy_above_that_mixture_meV_per_atom": 115}, "measured": ["Measured: density 5.253 g/cm³ (ilmenite, X-ray density, powder X-ray diffraction).", "Measured on ZnSiO3 (phase not stated): formation enthalpy -1232 kJ/mol (298 K).", "Measured on ZnSiO3 (phase not stated): formation enthalpy -1260 kJ/mol (298 K).", "Measured on ZnSiO3 (C2/c): volume 11.05 Å³/atom (diffraction)."], "notes_on_the_results": {"notes": ["Through its 6 O, Zn shares a face with 1 Si, edges with 3 Zn, and corners with 9 Si. Through its 6 O, Si shares a face with 1 Zn, edges with 3 Si, and corners with 9 Zn.", "Another structure of this formula, a measured one (COD 2106565) in space group C2/c, lies 88 meV per atom below the crystal. That structure has a formation energy of −2.463 eV per atom and 11.1 Å³ per atom, and is listed with 20 atoms in its primitive cell. On its own mesh of k-points, that structure's gap is 4.2 eV in r²SCAN.", "No moments survive from a start with parallel spins.", "The band gap is indirect, from a point near k = (0.17, 0.07, 0.17) to Γ. The least direct gap lies at a point near k = (0.04, 0.01, 0.05). Here k is in the reciprocal axes of the conventional cell."]}, "run_times": {"relaxation_and_ground_state": ["r²SCAN single point, 2 runs (10 atoms): 10 s (100 k-points, spin-polarised) and 14 s (448 k-points) on 4 vCPUs.", "r²SCAN relaxation (10 atoms, 100 k-points, 6 steps): 7 s on 4 vCPUs (Intel Xeon Platinum 8488C).", "r²SCAN single point with band energies, 5 runs (10 atoms, 100 k-points): from 5 s (bands at 19 k-points) to 9 s (bands at 139 k-points) on 4 vCPUs (AMD EPYC), summing to 32 s.", "Together these used 4.2 vCPU-minutes."]}}